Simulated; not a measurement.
{"formula": "Mn3Pd4Sn", "space_group": "I4/mmm", "property": "optical response and colour of a metal", "method": {"name": "r²SCAN", "program": "dft", "known_error": "In our tests on 21 metals, its reflectance near 633 nm missed the measured one by 4 percentage points in the median, but by 19 to 28 in copper, TiN and AuAl₂, and in an earlier test by 38 in VN."}, "notes": ["The spectrum is that of independent particles, without local fields or spin–orbit coupling. The free electrons' damping isn't calculated, but taken as 0.1 eV. The transitions between bands are smeared by 0.1 eV, and their lifetimes, which would smooth peaks and dips, are left out.", "A reflectance is a flat surface's at normal incidence, and the colour is that of its mirror reflection in daylight. They and ε are means over polarisations. The film is free-standing and has that mean ε, and the sunlight is AM1.5G. The sphere is far smaller than the wavelength, and a value for a range is a mean over photon energy.", "These are the figures of the magnetic order that is given, and can change much with that order. The plasma energy and colour can be far off if the moments are false. Its magnetic order, with its orbitals, has less symmetry than the structure, and so adds to any difference between polarisations. Domains, or warmth, would average that part out.", "The lowest plasmon is taken as the first energy at which ε₁ rises through zero with an ε₂ under 2, or under 5 if that zero is sharp.", "The remaining notes are on the crystal's structure and ground state.", "r²SCAN can give a metal moments that are too large, or that the real one lacks, and can choose the wrong order.", "r²SCAN's large moments on Mn made several metals' volumes over 5% too large in our tests."], "caution": "The crystal's structure or ground state is in some doubt; see the notes after the results.", "values": {"unscreened_plasma_energy_of_free_electrons_eV": 3.52, "least_unscreened_plasma_energy_over_polarisations_eV": 3.12, "polarisation_of_plasmon_and_onset": "across c", "lowest_plasmon_eV": null, "interband_onset_eV": null, "reflectance_percent": {"450 nm": 54, "550 nm": 55, "633 nm": 55, "650 nm": 56}, "permittivity_at_633_nm": {"ε1": -1.3, "ε2": 21}, "interband_ε2": {"0.5 eV": 50, "0.75 eV": 45, "1 eV": 38, "1.25 eV": 39, "1.5 eV": 28, "2 eV": 21, "3 eV": 14, "5 eV": 6.5}, "plasmonic_quality_−ε1/ε2_at_633_nm": 0.06, "colour_CIELAB": {"L*": 79, "a*": -1, "b*": 1, "C*": 1}, "sunlight_absorbed_by_an_opaque_piece_percent": 41, "daylight_through_a_10_nm_film_percent": 21, "width_of_hyperbolic_range_eV": 0.0, "absorption_of_a_small_sphere_in_water_um2_per_um3": {"400 to 700 nm": 14, "700 to 1350 nm": 4.8}, "mean_interband_ε2_from_800_to_2500_nm": 40}, "structure": {"cell": {"a": 4.136, "c": 14.559}, "sites": [["Mn", "2a", 0, 0, 0], ["Mn", "4e", 0, 0, 0.2499], ["Pd", "8g", 0, 0.5, 0.1286], ["Sn", "2b", 0, 0, 0.5]], "relaxed_in": "r²SCAN", "starting_structure": "a calculated one from the Alexandria database"}, "ground_state": {"method": "r²SCAN", "program": "dft", "energy_above_hull_meV_per_atom": 33, "magnetic_order": "ferrimagnetic", "kind_of_order_is_decided_in_this_method": false}, "notes_on_the_results": {"notes": ["The free electrons' plasma energy is 3.52 eV (3.7 across c and 3.1 along c). The plasmon is given for light polarised across c, where the crystal conducts best. That polarisation's ε₁ first rises through zero at 1.44 eV, but with an ε₂ of 23 that is too damped to count as a plasmon. That polarisation has no plasmon up to 24 eV.", "For light polarised across c, the ε₂ of the transitions between bands is already over 1 at 0.3 eV, the lowest energy that is looked at, so no onset is given.", "At 633 nm, by axis, ε is 1.2 + 19i across c and −6.4 + 26i along c. Depending on the polarisation, it reflects 52% across c and 63% along c, a contrast of 11 points.", "The absorption of a small sphere of it in water has no strong, clear peak between 0.5 and 5 eV, but rises to 74 μm² per μm³ by 5 eV. The sphere's plasmon needs ε₁ near −3.5 and a small ε₂.", "From 1.44 eV to 2.33 eV, ε₁ is negative for one polarisation and positive for another, and that is the widest of several such stretches. But to count as hyperbolic it has to be larger in size than ε₂ in both, and no such range is 0.05 eV wide. Within that stretch it comes nearest at 2.12 eV, where ε is 3.4 + 19i across c and −6.4 + 22i along c.", "The remaining notes are on the crystal's structure and ground state.", "The crystal's relaxation moved far from the starting structure.", "The magnetic order is undecided, since the lowest states are too close to rank with confidence.", "In its magnetic order, a distortion shifts atoms by up to 0.03 Å, which is averaged out in the structure that is given."]}, "run_times": {"this_property": ["r²SCAN single point with independent-particle optics (8 atoms, 800 k-points, 400-point k-mesh for the optics, 143 bands, k·p interpolation between the k-points, spin-polarised): 4.0 min on 4 vCPUs (AMD EPYC)."]}}